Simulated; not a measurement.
{"formula": "Sr2VN3", "space_group": "Cmcm", "property": "elastic stiffness", "method": {"name": "r²SCAN, from the stresses under strains of about 1% with the atoms relaxed, at 0 K", "program": "dft", "known_error": "In our tests of r²SCAN on semiconductors and insulators without moments, the bulk modulus was typically 6% from the measured one (167 crystals), and the shear modulus 4%, mostly too high (57)."}, "notes": ["The constants are the independent ones, in Voigt's notation, with x along a and y in the plane of a and b.", "The first three moduli are a polycrystal's, as Hill's means of Reuss's and Voigt's bounds, and they give the sound speeds and the Debye temperature. The hydrostatic bulk modulus is a single crystal's, in the limit of zero pressure. The minimum conductivity is Cahill's estimate of what vibrations alone would carry in the same solid fully disordered, at high temperature, and isn't the crystal's.", "An elastically stable crystal can still have unstable vibrations.", "The remaining notes are on the crystal's structure and ground state.", "The gap in r²SCAN is typically 20 to 30% too narrow, by our tests."], "structure": {"cell": {"a": 11.397, "b": 6.269, "c": 5.662}, "sites": [["Sr", "8g", 0.15, 0.2712, 0.25], ["V", "4c", 0, 0.8166, 0.25], ["N", "4a", 0, 0, 0], ["N", "8g", 0.1337, 0.6712, 0.25]], "relaxed_in": "r²SCAN", "starting_structure": "a guess, made by putting other elements into a known structure and scaling its cell"}, "values": {"bulk_modulus_GPa": 95.1, "shear_modulus_GPa": 44.2, "young_modulus_GPa": 115, "poisson_ratio": 0.3, "elastically_stable": true, "elastic_constants_GPa": {"C11": 156, "C12": 79.6, "C13": 54.1, "C22": 153, "C23": 49.6, "C33": 180, "C44": 60.3, "C55": 45.9, "C66": 25.4}, "density_g_per_cm3": 4.4, "hydrostatic_bulk_modulus_GPa": 95.1, "bulk_modulus_bounds_GPa": [95.1, 95.1], "shear_modulus_bounds_GPa": [41.7, 46.7], "universal_anisotropy_index": 0.6, "bulk_over_shear_modulus": 2.15, "young_moduli_along_x_y_z_GPa": [110, 109, 157], "linear_compressibilities_along_x_y_z_per_TPa": [3.3, 3.67, 3.55], "longitudinal_sound_speed_km_per_s": 5.91, "transverse_sound_speed_km_per_s": 3.17, "mean_sound_speed_km_per_s": 3.54, "debye_temperature_K": 411, "minimum_lattice_thermal_conductivity_W_per_m_K": 1.0}, "ground_state": {"method": "r²SCAN", "program": "dft", "energy_above_hull_meV_per_atom": 84, "magnetic_order": "none"}, "notes_on_the_results": {"notes": ["The remaining notes are on the crystal's structure and ground state.", "The crystal's relaxation began in space group Cmc2_1 with 12 atoms in the primitive cell, and ended within 0.03 Å of the higher symmetry of space group Cmcm.", "The crystal lies 84 meV per atom above another structure of this formula, one from the Materials Project in space group C2/c."]}, "run_times": {"this_property": ["r²SCAN relaxation in a fixed cell for the elastic constants, 7 runs (12 atoms, 96 k-points): from 9 s (1 step) to 25 s (4 steps) on 16 vCPUs (Intel Xeon), summing to 1.8 min."]}}